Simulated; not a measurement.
{"formula": "YSc4O", "space_group": "Cmcm", "property": "electric field gradients and quadrupole couplings", "method": {"name": "r²SCAN", "program": "dft", "known_error": "In our tests on 74 crystals, 83 quadrupole couplings of various elements lay typically 10% from the measured ones, and within 25% four times in five, though small ones can be far off."}, "notes": ["The gradients are for atoms at rest. Vzz is the tensor's principal value of largest size. A coupling is the size of eQVzz/h, for the isotope's tabulated quadrupole moment Q (Stone, IAEA, INDC(NDS)-0833, 2021). A site's number counts its element's sites in the structure's order."], "caution": "Some of these results are doubtful; see the notes after them.", "values": {"sites": {"Y": {"Vzz_1e21_V_per_m2": 4.57, "asymmetry": 0.42}, "Sc1": {"Vzz_1e21_V_per_m2": 0.82, "asymmetry": 0.66, "Vzz_axis": "along a", "isotope": "45Sc", "quadrupole_coupling_size_MHz": 4.35, "highest_NQR_line_MHz": 0.889}, "Sc2": {"Vzz_1e21_V_per_m2": -3.45, "asymmetry": 0.35, "Vzz_axis": "along c", "isotope": "45Sc", "quadrupole_coupling_size_MHz": 18.4, "highest_NQR_line_MHz": 3.89}, "Sc3": {"Vzz_1e21_V_per_m2": 2.48, "asymmetry": 0.42, "Vzz_axis": "along a", "isotope": "45Sc", "quadrupole_coupling_size_MHz": 13.2, "highest_NQR_line_MHz": 2.78}, "O": {"Vzz_1e21_V_per_m2": 2.68, "asymmetry": 0.53, "isotope": "17O", "quadrupole_coupling_size_MHz": 1.66, "highest_NQR_line_MHz": 0.473}}}, "structure": {"cell": {"a": 5.043, "b": 15.611, "c": 6.402}, "sites": [["Y", "4c", 0, 0.2071, 0.25], ["Sc", "4c", 0, 0.803, 0.25], ["Sc", "4c", 0, 0.9956, 0.25], ["Sc", "8f", 0, 0.4032, 0.003], ["O", "4c", 0, 0.5017, 0.25]], "relaxed_in": "r²SCAN", "starting_structure": "a calculated one from the Alexandria database"}, "ground_state": {"method": "r²SCAN", "program": "dft", "energy_above_hull_meV_per_atom": 134, "magnetic_order": "none"}, "notes_on_the_results": {"notes": ["At Y and O, a coarser mesh of k-points may change the gradient by up to a quarter, or by 0.04 × 10²¹ V/m² where it is small."]}, "run_times": {"this_property": ["r²SCAN single point with electric field gradients, 2 runs (12 atoms): 9 s (420 k-points) and 14 s (756 k-points) on 16 vCPUs (AMD EPYC)."]}}